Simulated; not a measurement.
{"formula": "Ti4NiBi2", "space_group": "I4/mcm", "property": "relaxed structure and formation energy", "method": {"name": "r²SCAN", "program": "dft", "known_error": "On compounds other than oxides and halides in our tests, it missed measured formation enthalpies by 0.06 eV per atom and volumes by 1.6% on average. Its competing phases and elements may have used one too. Put on one zero, their energies agreed within 0.13 meV per atom in nine of ten, but about one magnetic run in fifty ended in another state."}, "notes": ["A learned potential took the relaxation's first steps, and DFT finished it. No distortion of lower symmetry was looked for, except any that an order of spins or orbitals brings, so the crystal may be unstable against one.", "The values with spin–orbit coupling rest on a further run, with no atom moved and the spins started along c. All the others leave it out. In our tests on four compounds of Pb, formation energies lay 0.12 eV per atom below measured enthalpies on average without the coupling, and 0.03 below with it.", "The hull is built from a list of measured and predicted phases of these elements, in the same method. Most of those were relaxed by a learned potential and then loosely by DFT, which in a few left the potential's cell as it was.", "In our tests the cohesive energies of 22 transition metals missed by 0.4 eV per atom on average, and a compound carries its elements' errors in proportion.", "Without spin–orbit coupling, which lowers free atoms of Tl, Pb, Bi and Po, the cohesive energy is too high.", "The formation energy is relative to ω-Ti (lower in r²SCAN than its usual form), ferromagnetic fcc Ni and rhombohedral Bi.", "Our list of phases has no other structure of this formula, so none was compared."], "caution": "Some of these results are doubtful; see the notes after them.", "values": {"formation_energy_eV_per_atom": -0.341, "energy_above_hull_meV_per_atom": 0, "cohesive_energy_eV_per_atom": 4.33, "band_gap_eV": 0.0, "states_at_fermi_level_per_eV_per_atom": null, "unenhanced_sommerfeld_coefficient_mJ_per_K2_per_mol_of_atoms": null, "density_g_per_cm3": 8.16, "volume_Å3_per_atom": 19.42, "magnetic_order": "antiferromagnetic", "kind_of_order_is_decided_in_this_method": true, "net_moment_μB_per_formula_unit": 0.0, "formation_energy_with_spin_orbit_eV_per_atom": -0.316, "band_gap_with_spin_orbit_eV": 0.0, "states_at_fermi_level_with_spin_orbit_per_eV_per_atom": null, "dimensions_of_bonding": 3, "is_polar": false, "nearest_neighbours_Å": {"Ni–Ni": 2.39, "Ti–Ni": 2.56, "Ti–Bi": 2.96}, "neighbours": {"Ti": "2 Ni at 2.56 Å (56° apart), 7 Ti at 2.93 to 3.34 Å and 4 Bi (1 at 2.96, 1 at 3.00 and 2 at 3.02 Å)", "Ni": "2 Ni at 2.39 Å and 8 Ti at 2.56 Å", "Bi": "8 Ti (2 at 2.96, 2 at 3.00 and 4 at 3.02 Å)"}, "shortest_distances_of_other_pairs_Å": {"Bi–Bi": 3.84}, "lowest_mixture_of_other_formulas": [{"formula": "Ti5Bi4", "space_group": "I4/m", "share_of_atoms": 0.429, "formation_energy_eV_per_atom": -0.259, "structure_is_from": "Alexandria"}, {"formula": "TiNi", "space_group": "Cmcm", "share_of_atoms": 0.286, "formation_energy_eV_per_atom": -0.4, "structure_is_from": "the Materials Project"}, {"formula": "Ti2Bi", "space_group": "I4/mmm", "share_of_atoms": 0.286, "formation_energy_eV_per_atom": -0.248, "structure_is_from": "the Materials Project"}], "energy_above_that_mixture_meV_per_atom": -45}, "structure": {"cell": {"a": 10.661, "c": 4.785}, "sites": [["Ti", "16k", 0.0829, 0.1955, 0], ["Ni", "4a", 0, 0, 0.25], ["Bi", "8h", 0.1408, 0.6408, 0]], "relaxed_in": "r²SCAN", "before_relaxation": {"source": "a calculated one from the Materials Project", "space_group": "I4/mcm", "cell": {"a": 10.66, "c": 4.782}, "sites": [["Ti", "16k", 0.0803, 0.1961, 0], ["Ni", "4a", 0, 0, 0.25], ["Bi", "8h", 0.1421, 0.6421, 0]]}}, "notes_on_the_results": {"notes": ["The relaxed crystal is itself among the listed phases, one from the Materials Project, and the Materials Project or the COD lists a sample in its space group.", "DFT often gives a metal weak moments that the real one lacks, so this one's may not be real.", "Against the structure on which the magnetic orders were first compared, the lowest one's relaxation strains the crystal by up to 2.9%.", "No value is given for the states at the Fermi level or the Sommerfeld coefficient, since the states vary too steeply with energy there for an average to describe them."]}, "run_times": {"relaxation_and_ground_state": ["r²SCAN single point, 3 runs (14 atoms): from 14 s (160 k-points, light settings) to 35 s (160 k-points, spin-polarised, light settings) on 4 vCPUs (AMD EPYC), summing to 68 s.", "r²SCAN single point, 12 runs (spin-polarised): from 16 s (28 atoms, 80 k-points, light settings) to 43 s (28 atoms, 160 k-points) on 16 vCPUs (AMD EPYC), summing to 5.1 min.", "r²SCAN relaxation, 6 runs: from 9 s (14 atoms, 160 k-points, 5 steps) to 52 s (28 atoms, 72 k-points, spin-polarised, 5 steps) on 16 vCPUs, summing to 3.2 min.", "r²SCAN single point (14 atoms, 160 k-points, spin-polarised, light settings): 64 s on 4 vCPUs (AMD EPYC).", "r²SCAN single point, 2 runs (spin-polarised, light settings): 68 s (28 atoms, 80 k-points) and 69 s (14 atoms, 160 k-points) on 16 vCPUs (AMD EPYC).", "r²SCAN single point with band energies (28 atoms, 160 k-points, bands at 72 k-points, spin-polarised): 85 s on 16 vCPUs (AMD EPYC).", "r²SCAN single point with density of states (28 atoms, 32 k-points, 256-point k-mesh for the density of states, spin-polarised): 29 s on 16 vCPUs (AMD EPYC).", "r²SCAN+SOC single point with density of states (28 atoms, 32 k-points, 256-point k-mesh for the density of states): 15 min on 16 vCPUs (Intel Xeon).", "Together these used 7.6 vCPU-hours."]}}